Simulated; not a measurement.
{"formula": "La2AuZn3", "space_group": "Pmm2", "property": "orbital make-up of the electronic states", "method": {"name": "r²SCAN, with Löwdin's projections of the states", "program": "our DFT code", "known_error": "In our tests on 61 crystals, our DFT code and VASP agreed within 0.05 eV on a centre and 1 point on a share nine times in ten, but another choice of orbitals often changes a share by 10 to 60% of itself, and typically moves a centre by 0.1 eV, or by 0.3 for an early metal's d and 0.7 for a metal's p."}, "notes": ["Our DFT code projects the states on free atoms' orbitals, made orthogonal by Löwdin's method, and our own script averages over energy, so counts and shares are approximate.", "A shell's centre is the mean energy of the middle 80% of its filled states, over all its element's atoms, and its marks are the means around their 10% and 90% points. Its count includes its share of the bonds, so a formally empty shell has one too.", "In our tests against measurement (in arXiv:1505.05245 and arXiv:2007.11150), r²SCAN put the d states of Zn and Cd 1.6 to 3.2 eV too high.", "Energies are from the Fermi level, and states are counted down to −12 eV, or −17 for La 5d and Zn 3d. A shell may have gaps between its marks, so its centre is a mean and needn't be a level. Weight in a distant band can pull a mark far out, and the centre too.", "Densities of states are of both spins, and are converged to about 5%, except beside narrow peaks and in dips. Those at the Fermi level are averaged over about 0.1 eV, so beside a steep edge they take in its tail.", "The rest of the states lies in shells that aren't named, such as most elements' outer s, or in no orbital, as between the atoms. Most metals' empty p shells aren't projected on, so their neighbours' counts and shares take in part of that weight.", "The d shell of La is wide enough to take in part of the neighbours' states, so its weight in the filled states and at the Fermi level can be too high.", "The f shell of La is empty in the free atom, so its count is mixed in from other states, and its weight in the filled states and at the Fermi level depends much on the projection.", "These states are calculated without spin–orbit coupling, which would split Au 5d."], "structure": {"cell": {"a": 3.792, "b": 4.568, "c": 8.011}, "sites": [["La", "1a", 0, 0, 0], ["La", "1b", 0, 0.5, 0.4899], ["Au", "1c", 0.5, 0, 0.3323], ["Zn", "1c", 0.5, 0, 0.6704], ["Zn", "1d", 0.5, 0.5, 0.1528], ["Zn", "1d", 0.5, 0.5, 0.8263]], "relaxed_in": "r²SCAN", "starting_structure": "a guess, made by putting other elements into a known structure and scaling its cell"}, "values": {"filled_shells": {"La 5d": {"electrons_per_atom": 2.6, "centre_eV": -2.09, "lower_mark_eV": -5.7, "upper_mark_eV": -0.2}, "La 4f": {"electrons_per_atom": 0.2, "centre_eV": -1.47, "lower_mark_eV": -5.3, "upper_mark_eV": -0.1}, "Au 5d": {"electrons_per_atom": 9.6, "centre_eV": -5.0, "lower_mark_eV": -5.9, "upper_mark_eV": -4.2}, "Zn 3d": {"electrons_per_atom": 9.9, "centre_eV": -7.35, "lower_mark_eV": -7.6, "upper_mark_eV": -7.0}}, "states_at_the_fermi_level_per_eV_per_atom": 0.83, "mean_states_per_eV_per_atom_in_ranges_from_the_fermi_level": {"−1.5 to 0 eV": 0.58, "−0.3 to 0 eV": 0.7, "0 to 0.3 eV": 0.93, "0 to 1.5 eV": 0.7}, "shares_at_the_fermi_level_percent": {"La 5d": 55, "La 4f": 6, "Au 5d": 1, "Zn 3d": 1, "the rest": 37}, "states_at_the_fermi_level_per_eV_per_atom_of_its_element": {"La 5d": 1.37, "La 4f": 0.16, "Au 5d": 0.059, "Zn 3d": 0.011}}, "ground_state": {"method": "r²SCAN", "program": "our DFT code", "energy_above_hull_meV_per_atom": 15, "magnetic_order": "none"}, "notes_on_the_results": {"notes": ["Within 1.5 eV of the Fermi level the density of states, per eV and atom and averaged over about 0.1 eV, is highest (1.06) at +0.30 eV. It stays above half of that from −1.13 to +0.93 eV. Within 1.5 eV of the Fermi level it is lowest (0.20) at the lower end of that range."]}, "run_times": {"this_property": ["Our DFT code, r²SCAN single point with density of states (6 atoms, 360 k-points, 2,040-point k-mesh for the density of states): 20 s on 16 vCPUs (AMD EPYC)."]}}